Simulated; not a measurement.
{"formula": "CdMo6Se8", "space_group": "R-3", "property": "band gap", "method": {"name": "HSE06, without phonons or spin–orbit coupling", "program": "dft", "known_error": "In our tests HSE06 closed several narrow gaps, of up to 0.3 eV, and an optical one of 0.75 eV. A zero can also be false where the real crystal has a lower symmetry."}, "notes": ["The calculation keeps the crystal's symmetry, so it could miss a gap that needs orbitals or charges to order, or atoms to pair."], "values": {"band_gap_eV": 0.0}, "structure": {"cell": {"a": 9.798, "c": 11.373}, "sites": [["Cd", "3a", 0, 0, 0], ["Mo", "18f", 0.0163, 0.1658, 0.4028], ["Se", "6c", 0, 0, 0.2272], ["Se", "18f", 0.0091, 0.3804, 0.2548]], "relaxed_in": "r²SCAN", "starting_structure": "a calculated one from the Materials Project"}, "ground_state": {"method": "r²SCAN", "program": "dft", "energy_above_hull_meV_per_atom": 31, "band_gap_eV": 0.0, "magnetic_order": "none"}, "run_times": {"this_property": ["HSE06 single point with band energies (15 atoms, 54 k-points, bands at 7 k-points): 86 s on 16 vCPUs (AMD EPYC).", "HSE06 single point (15 atoms, 54 k-points): 27 s on 16 vCPUs (AMD EPYC).", "Together these used 30 vCPU-minutes."]}}